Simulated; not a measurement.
{"formula": "Tl2Ca3Cl8", "space_group": "C2/m", "property": "relaxed structure and formation energy", "method": {"name": "r²SCAN+rVV10", "program": "our DFT code"}, "notes": ["A learned potential took the relaxation's first steps, and DFT finished it. No distortion of lower symmetry was looked for, except any that an order of spins or orbitals brings, so the crystal may be unstable against one.", "The values with spin–orbit coupling rest on a further run, with no atom moved. All the others leave it out. In our tests on six compounds, our DFT code and VASP differed by 0.01 eV per atom on average in the coupling's effect on the formation energy.", "The hull is built from a list of measured and predicted phases of these elements, in the same method. Most of those were relaxed by a learned potential and then loosely by DFT, which in a few left the potential's cell as it was.", "Without spin–orbit coupling, which lowers free atoms of Tl, Pb, Bi and Po, the cohesive energy is too high.", "A label such as Ca1 counts that element's sites, in the structure's order.", "The formation energy is relative to hcp Tl, fcc Ca and Cl₂ molecules.", "Our list of phases has no other structure of this formula, so none was compared.", "Without spin–orbit coupling, the gap in r²SCAN+rVV10 of a halide of Tl or Pb is typically about 10% too narrow.", "With spin–orbit coupling a gap in r²SCAN+rVV10 is usually too narrow, so it needn't be nearer the real one than the gap without."], "structure": {"cell": {"a": 15.149, "b": 8.149, "c": 7.025, "beta": 108.77}, "sites": [["Tl", "4i", 0.2717, 0, 0.8376], ["Ca", "2a", 0, 0, 0], ["Ca", "4h", 0, 0.2585, 0.5], ["Cl", "4i", 0.1004, 0, 0.4041], ["Cl", "4i", 0.3865, 0, 0.5426], ["Cl", "8j", 0.1045, 0.23, 0.8945]], "relaxed_in": "r²SCAN+rVV10", "before_relaxation": {"source": "a calculated one from the Alexandria database", "space_group": "C2/m", "cell": {"a": 15.485, "b": 8.331, "c": 7.136, "beta": 108.56}, "sites": [["Tl", "4i", 0.2756, 0, 0.8422], ["Ca", "2a", 0, 0, 0], ["Ca", "4h", 0, 0.2577, 0.5], ["Cl", "4i", 0.0977, 0, 0.402], ["Cl", "4i", 0.3922, 0, 0.5521], ["Cl", "8j", 0.104, 0.2258, 0.8912]]}}, "values": {"formation_energy_eV_per_atom": -2.29, "energy_above_hull_meV_per_atom": 44, "cohesive_energy_eV_per_atom": 3.97, "band_gap_eV": 5.08, "gap_is_direct": false, "least_direct_gap_eV": 5.09, "density_g_per_cm3": 3.29, "volume_Å3_per_atom": 31.58, "magnetic_order": "none", "formation_energy_with_spin_orbit_eV_per_atom": -2.261, "band_gap_with_spin_orbit_eV": 4.63, "least_direct_gap_with_spin_orbit_eV": 4.65, "dimensions_of_bonding": 3, "is_polar": false, "nearest_neighbours_Å": {"Ca–Cl": 2.69, "Tl–Cl": 3.1}, "neighbours": {"Tl": "6 Cl (3 at 3.10, 2 at 3.28 and 1 at 3.31 Å) [TlCl₆ trigonal prism]", "Ca1": "6 Cl (4 at 2.71 and 2 at 2.76 Å) [CaCl₆ octahedron, angles 84 to 96°]", "Ca2": "6 Cl (2 at 2.69, 2 at 2.72 and 2 at 2.80 Å) [CaCl₆ octahedron, angles 83 to 98°]", "Cl1": "3 Ca (1 at 2.76 and 2 at 2.80 Å) and 1 Tl at 3.31 Å", "Cl2": "2 Ca at 2.69 Å (94° apart) and 1 Tl at 3.10 Å", "Cl3": "2 Ca at 2.71 and 2.72 Å (98° apart) and 2 Tl at 3.10 and 3.28 Å"}, "shortest_distances_of_other_pairs_Å": {"Ca–Ca": 3.94}, "lowest_mixture_of_other_formulas": [{"formula": "TlCaCl3", "space_group": "Cmcm", "share_of_atoms": 0.769, "formation_energy_eV_per_atom": -2.191, "structure_is_from": "the Materials Project"}, {"formula": "CaCl2", "space_group": "Pbca", "share_of_atoms": 0.231, "formation_energy_eV_per_atom": -2.808, "structure_is_by_analogy": true}], "energy_above_that_mixture_meV_per_atom": 44}, "notes_on_the_results": {"notes": ["Through its 6 Cl, Tl shares edges with 2 Tl and 3 Ca, and corners with 7 Ca. Through its 6 Cl, Ca1 shares edges with 2 Tl and 4 Ca, and corners with 6 Tl. Through its 6 Cl, Ca2 shares edges with 2 Tl and 4 Ca, and corners with 4 Tl.", "The CaCl₂ in the mixture lies 10 meV per atom below a measured form, which is in space group Pnnm (COD 1011280).", "The relaxed crystal is itself among the listed phases, one from Alexandria.", "No moments survive from a start with parallel spins.", "The band gap is indirect, from a point near k = (1, 0.29, 0) to the zone-boundary point k = (1, 0, 0). At their nearest, the two edges' k-points lie 0.22 Å⁻¹ apart. The least direct gap lies at the zone-boundary point k = (1, 0, 0). Here k is in the reciprocal axes of the conventional cell."], "on_the_method": {"known_error": "On compounds with a large volume per atom in our tests, it missed measured formation enthalpies by 0.06 eV per atom and volumes by 1.7% on average. Its competing phases and elements may have used any of our builds. Put on one zero, their energies agreed within 0.13 meV per atom in nine of ten, but about one magnetic run in fifty ended in another state."}}, "run_times": {"relaxation_and_ground_state": ["The learned potential PET-MAD, first guess at the structure, which DFT may not use (13 atoms): 16 s on 4 vCPUs (Intel Xeon).", "Our DFT code, r²SCAN+rVV10 single point, 2 runs (13 atoms, 24 k-points): 8 s and 24 s (spin-polarised) on 4 vCPUs (Intel Xeon).", "Our DFT code, r²SCAN+rVV10 relaxation, 2 runs (13 atoms): 8 s (24 k-points, 6 steps) and 8 s (120 k-points, 2 steps) on 16 vCPUs.", "Our DFT code, r²SCAN+rVV10 single point with band energies, 2 runs (13 atoms, 30 k-points): 9 s (bands at 77 k-points) and 9 s (bands at 66 k-points) on 16 vCPUs (AMD EPYC).", "Our DFT code, r²SCAN+rVV10 single point with band energies (13 atoms, 30 k-points, bands at 15 k-points): 15 s on 4 vCPUs (Intel Xeon).", "Our DFT code, r²SCAN+rVV10+SOC single point with band energies, 2 runs (13 atoms, 24 k-points): 9 s (bands at 11 k-points) and 10 s (with a search for the band edges over many further k-points) on 16 vCPUs (AMD EPYC).", "Together these used 18 vCPU-minutes."]}}